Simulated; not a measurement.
{"property": "energy of a planar fault", "host": "InP", "host_structure": "zinc-blende", "fault": "shifted antiphase boundary on (1 1 0)", "series": ["The shifted antiphase boundary on (1 1 0) in zinc-blende crystals", "Planar faults in zinc-blende InP"], "definition": "The energy is the excess over the perfect crystal, for each unit of the fault's area. The two elements change places across the boundary, and one side is shifted by 1/4[1 -1 2], so that as built no like atoms bond. As it relaxed, its two sides moved 0.3 Å sideways from the ideal structure's.", "method": "r²SCAN, with plane waves and PAW, in a periodic cell of 56 atoms with no vacuum, and two boundaries in its 59 Å. The learned potential PET-MAD relaxed 4 shaken starts, and 4 in cells doubled in the plane. r²SCAN relaxed the ideal structure, the potential's lowest and a shake of the best, with the atoms and the cell's third vector free. No atom was added or removed. The plane waves faded out smoothly about a cutoff of 360 eV, with Gaussian smearing of 0.01 eV, and energies are taken to zero width. It was relaxed on 7×5×1 k-points, and its energy is on 11×8×1. The DFT code's search for lower electronic states ran on each final structure, and included magnetic ones. HSE06, PBEsol and LDA repeated it as single points on r²SCAN's structures, at 300, 300 and 300 eV. The structures were scaled by 0.995 for PBEsol and 0.987 for LDA, which brings the pure host to that functional's own volume. HSE06 took the coarser mesh, and its energies add r²SCAN's change from that to the finer one. TASK gave band edges alone. There is no spin–orbit coupling, and no vibration or temperature. Neighbours are listed out to 3.12 Å, or to 1.22 times the nearest one's distance if that is more.", "known_errors": "Boundaries of this sort haven't been checked against measurements. Cells half as long again moved 14 faults' energies by 1.2 mJ/m² (0.5%) on average, and at most by 9 (2.5%). A search with about three times the starts changed none of 19 boundaries drawn at random.", "fault_energy_mJ_per_m2": {"r2SCAN": 585, "HSE06": 568, "PBEsol": 553, "LDA": 603}, "agreement": "The methods agree on the sign. They span 50, or 9% of their mean size.", "band_edges": {"about": "These are one-electron levels of the repeated cell, with no exciton. Each shift is from the perfect crystal's edge, aligned by the atoms' potentials midway between faults, and a narrowing over the gap means that the bands overlap. r²SCAN looked for the edges at the crystal's valleys and along lines of the plane's zone, and the other functionals took its best k-points, which are in the cell's first two reciprocal vectors. A share is a level's within 4 Å of a fault's middle, where 29% of the atoms lie. A level that the fault binds weakly or repels depends on the faults' spacing. A shift away from the gap comes from the repetition, and a lone fault has none. Against 12 measured falls of an exciton's energy at stacking faults, HSE06's narrowing had a median error of 23% (0.03 eV). It was within 15% for six of seven faults in 4H-SiC and 78% too large for the (4,1) fault, and 31 to 52% too small in GaN, ZnO and GaAs. Other boundaries' levels weren't checked. Cells half as long again moved five narrowings by 0.02 eV (14%) on average, and more than doubled 3C-SiC's, which is polar.", "HSE06": {"perfect_gap_eV": 1.35, "narrowing_eV": 0.117, "last_filled_level": {"shift_eV": 0.153, "share_near_a_fault": 0.89, "k_in_the_plane": [0.0, 0.0]}, "first_empty_level": {"shift_eV": 0.036, "share_near_a_fault": 0.25, "k_in_the_plane": [0.0, 0.0]}}, "r2SCAN": {"perfect_gap_eV": 1.03, "narrowing_eV": 0.113, "last_filled_level": {"shift_eV": 0.147, "share_near_a_fault": 0.89, "k_in_the_plane": [0.0, 0.0]}, "first_empty_level": {"shift_eV": 0.034, "share_near_a_fault": 0.25, "k_in_the_plane": [0.0, 0.0]}}, "TASK": {"perfect_gap_eV": 1.811, "narrowing_eV": 0.126, "last_filled_level": {"shift_eV": 0.161, "share_near_a_fault": 0.89, "k_in_the_plane": [0.0, 0.0]}, "first_empty_level": {"shift_eV": 0.035, "share_near_a_fault": 0.24, "k_in_the_plane": [0.0, 0.0]}}, "agreement_on_the_narrowing": "The methods agree on the sign. They span 0.013, or 11% of their mean size."}, "at_the_fault_r2SCAN": {"energy_for_each_cell_of_the_plane_meV": 900.5, "area_of_that_cell_ang2": 24.67, "on_the_coarser_mesh_mJ_per_m2": 584, "expansion_along_the_normal_ang": 0.382, "nearest_inequivalent_atoms": [{"element": "In", "height_ang": -5.43, "neighbours_ang": "4 P at 2.555", "bader_charge_e": 0.97}, {"element": "P", "height_ang": -5.4, "neighbours_ang": "2 In at 2.554, 1 In at 2.559, 1 In at 2.565", "bader_charge_e": -0.97}, {"element": "P", "height_ang": -3.36, "neighbours_ang": "1 In at 2.522, 2 In at 2.538, 1 In at 2.558", "bader_charge_e": -0.96}, {"element": "In", "height_ang": -3.31, "neighbours_ang": "3 P at 2.537, 1 P at 2.565", "bader_charge_e": 0.98}, {"element": "In", "height_ang": -1.37, "neighbours_ang": "1 P at 2.522, 2 P at 2.557, 1 P at 2.628", "bader_charge_e": 0.97}, {"element": "P", "height_ang": -1.23, "neighbours_ang": "1 In at 2.535, 2 In at 2.557, 1 In at 2.628", "bader_charge_e": -1.0}]}, "starts_on_the_coarser_mesh_r2SCAN": [{"start": "the ideal structure", "atoms": 56, "energy_mJ_per_m2": 584, "sideways_move_from_the_ideal_ang": 0.26, "ended": "as the one given"}, {"start": "the potential's lowest", "atoms": 56, "energy_mJ_per_m2": 584, "sideways_move_from_the_ideal_ang": 0.26}, {"start": "a shake of the best", "atoms": 56, "energy_mJ_per_m2": 584, "sideways_move_from_the_ideal_ang": 0.26}], "perfect_crystal_r2SCAN": {"space_group": "F-43m (216)", "unstrained_cell_to_which_the_indices_refer": {"a_ang": 5.907, "b_ang": 5.907, "c_ang": 5.907, "alpha": 90.0, "beta": 90.0, "gamma": 90.0}, "bulk_modulus_at_fixed_shape_and_sites_GPa": 68, "unstrained_gap_eV": 1.03, "atoms": [{"element": "In", "neighbours_ang": "4 P at 2.558", "bader_charge_e": 0.98}, {"element": "P", "neighbours_ang": "4 In at 2.558", "bader_charge_e": -0.98}]}, "structure_r2SCAN": {"space_group": "Pnma (62)", "cell_ang": [[4.177, 0.0, 0.0], [0.0, 5.907, 0.0], [0.0, 0.0, 59.24]], "atoms_ang": ["In 2.088 3.083 0.660", "P 0.000 4.560 0.664", "In 0.000 0.130 2.753", "P 2.088 1.607 2.748", "In 2.088 3.085 4.834", "P 0.000 4.562 4.843", "In 0.000 0.131 6.934", "P 2.088 1.607 6.920", "In 2.088 3.092 8.999", "P 0.000 4.563 9.025", "In 0.000 0.143 11.115", "P 2.088 1.584 11.065", "In 2.088 3.131 13.056", "P 0.000 4.600 13.195", "P 2.088 2.783 15.661", "In 0.000 4.253 15.799", "P 0.000 -0.108 17.791", "In 2.088 1.334 17.740", "P 2.088 2.821 19.830", "In 0.000 4.291 19.857", "P 0.000 -0.131 21.935", "In 2.088 1.346 21.921", "P 2.088 2.821 24.013", "In 0.000 4.298 24.022", "P 0.000 -0.130 26.107", "In 2.088 1.346 26.103", "P 2.088 2.824 28.191", "In 0.000 4.300 28.196", "P 0.000 -0.130 30.284", "In 2.088 1.347 30.279", "P 2.088 2.823 32.368", "In 0.000 4.300 32.372", "P 0.000 -0.132 34.463", "In 2.088 1.345 34.454", "P 2.088 2.823 36.540", "In 0.000 4.299 36.554", "P 0.000 -0.133 38.645", "In 2.088 1.338 38.619", "P 2.088 2.846 40.684", "In 0.000 4.287 40.735", "P 0.000 -0.170 42.814", "In 2.088 1.299 42.676", "In 0.000 0.178 45.419", "P 2.088 1.647 45.281", "In 2.088 3.097 47.360", "P 0.000 4.538 47.411", "In 0.000 0.139 49.477", "P 2.088 1.609 49.450", "In 2.088 3.084 51.541", "P 0.000 4.561 51.555", "In 0.000 0.132 53.641", "P 2.088 1.609 53.632", "In 2.088 3.084 55.723", "P 0.000 4.560 55.727", "In 0.000 0.130 57.816", "P 2.088 1.606 57.811"]}, "run_times": ["r²SCAN relaxation of the perfect crystal, in the DFT code (2 atoms): 7 s on 8 vCPUs (AMD EPYC).", "a search of a boundary's structures on the learned potential PET-MAD (56 atoms): 51 s on 16 vCPUs (AMD EPYC).", "r²SCAN relaxation of a fault, with single points of it and of the perfect crystal, in the DFT code (56 atoms): 940 s on 16 vCPUs (Intel Xeon).", "HSE06 single points on r²SCAN's structures, in the DFT code (56 atoms): 1,034 s on 16 vCPUs (Intel Xeon).", "PBEsol search for the perfect crystal's volume, in the DFT code (2 atoms): 4 s on 8 vCPUs (AMD EPYC).", "PBEsol single points on r²SCAN's structures, in the DFT code (56 atoms): 231 s on 16 vCPUs (Intel Xeon Platinum 8488C).", "LDA search for the perfect crystal's volume, in the DFT code (2 atoms): 4 s on 8 vCPUs (AMD EPYC).", "LDA single points on r²SCAN's structures, in the DFT code (56 atoms): 249 s on 16 vCPUs (AMD EPYC).", "TASK single points on r²SCAN's structures, in the DFT code (56 atoms): 422 s on 16 vCPUs (Intel Xeon)."]}